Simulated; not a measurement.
{"property": "core-level binding energies and their shifts (XPS)", "surface": "bare NiSi(010), in the setting Pnma, whose b is the shortest axis", "species": "H2O (water), adsorbed whole. Its O is bonded to 1 Si of the surface.", "structure_from": "r²SCAN+rVV10 in our DFT code relaxed it, after a search with a learned potential. It's the lowest structure found in which the adsorbate stays whole, and its reactions, which may lead lower, weren't searched for. In that functional it lies at -0.81 eV from the clean slab and the free adsorbate.", "series": ["Core levels after adsorption of the hydrides of C, N, O and F on bare NiSi(010), in the setting Pnma, whose b is the shortest axis, changing the element", "Core levels after adsorption of the hydrides of group 16 on bare NiSi(010), in the setting Pnma, whose b is the shortest axis, changing the element", "Core levels after adsorption of water and the alcohols, ROH, on bare NiSi(010), in the setting Pnma, whose b is the shortest axis, changing the group R", "Core levels after adsorption of OHx on bare NiSi(010), in the setting Pnma, whose b is the shortest axis, changing the number of H", "Core levels after adsorption of oxidants on bare NiSi(010), in the setting Pnma, whose b is the shortest axis, changing the oxidant", "Core levels after adsorption of H2O on bare silicides and aluminides, changing the compound"], "slab": "The slab was cut from the bulk crystal, with 5 atomic layers. The lowest 2 are held at the bulk's places. Here its cell has 40 Ni, 40 Si, O and 2 H in all, on 1.13 nm², which makes 0.89 of the added species per nm². This five-layer slab takes a (1×2) distortion of up to 0.5 Å, which is calculated and not a measured one, and an adsorbate can change it. The clean face is metastable, as a rearranged form of a slab of 80 atoms lies about 0.1 eV lower in r²SCAN+rVV10.", "definition": "A binding energy is the energy that takes one electron out of that atom's core shell, with the other electrons relaxed and the nuclei held, as in the main line of an X-ray photoelectron spectrum (XPS). It counts from the Fermi level. For a shift from a gas, the clean face's work function is added. A shift is this line less the other, so that a positive one is a higher binding energy. Its initial-state part is the change in the depth of the shell's Kohn–Sham level without a hole, and its final-state part is the rest, which is negative where the hole is better screened. Satellites, multiplets and vibrations are left out.", "method": "Plane-wave PAW DFT in VASP 6.6.1, in r²SCAN, RPBE and PBEsol, all on that one structure, with a cutoff of 450 eV, real-space projectors, Gaussian smearing of 0.15 eV, a shifted 3×3 mesh, and the Coulomb kernel cut off across the vacuum. The PAW files are Ni, Si_GW, O and H. Each energy is the difference of two self-consistent total energies, with and without the hole (ΔSCF). The hole is spherical and has no spin, and the rest of the core is frozen. The runs have no spin. The electron goes to the Fermi level. Our own classical correction, for a charge and its mirror image with the calculated dipole, takes out the repulsion of the hole's periodic images. Charges are Bader's, from critic2, and count the hole's own. They're only a rough guide to a shift, since a hole makes its atom's basin swell, and the border between two atoms of one element moves easily. So a species' gain of Bader electrons overstates what the hole draws from the slab, most of all where its atom is bonded to the surface. A bond here is a distance within about 0.4 Å of the sum of two covalent radii.", "scale": "The calculation gives only differences, so each functional is made to match one measured line of each element, which no shift depends on: O 1s at 539.9 eV in H2O gas (as given by Ozaki et al., 2016); Si 2p3/2 at 107.1 eV in SiH4 gas (our estimate from the 107.3 eV that Ozaki et al., 2016 give for Si 2p, which we take for the doublet's centre); Ni 2p3/2 at 852.8 eV from the Fermi level in NiAl (as given by Hsu et al., 1988).", "known_errors": "Our lab check was on faces of metals, clean and with atoms or small molecules. r²SCAN missed 19 measured shifts of the substrate's own top atoms by 0.07 eV on average, or 20% of their mean size (RPBE by 0.06 eV and PBEsol by 0.06 eV), and by 0.1 at most, and had the right sign in 15 of the 15 of 0.2 eV or more. It missed 34 binding energies by 0.20 eV on average, or 0.05% (RPBE by 0.26 eV and PBEsol by 0.27 eV), and by 0.7 at most. In a change of those from one species or surface to another it missed by 0.29 eV, or 23% of the changes' mean size. That met our own marks. It had no case like this one, with such a species on this sort of substrate, so these values' errors may be larger. The scale of Ni is set in a metallic crystal, and carries over to other materials less well. On such scales r²SCAN's binding energies of gases were off from measurements by -0.1 to +0.1 eV for Sn, -1.2 to -0.3 eV for Ti, -1.1 to -0.3 eV for Cr, +0.3 to +0.4 eV for Fe and +0.2 to +0.9 eV for Co (at most 0.3%), and no other element was tested. A distance between such a line and another element's has that error too, and shifts between like compounds should be surer. On the molecules by which we chose the PAW files, r²SCAN's shifts differed on average from those of all-electron PySCF, whose whole core relaxes, by 0.03 eV for O (2%; 8 molecules; 0.05 eV in the final-state part alone), 0.18 eV for Si (7%; 6 molecules; 0.11 eV in the final-state part alone) and 0.08 eV for Ni (8%; 3 molecules; 0.23 eV in the final-state part alone). In tests on Al, Cu or Ru, a line moved by 0.02 eV on average and 0.07 at most with the holes twice as far apart, at the same coverage (6 holes, in PBEsol); by 0.01 eV on average and 0.02 at most with a finer k-mesh (6 holes, in PBEsol); by 0.04 eV on average and 0.14 at most with a cutoff of 600 eV and exact projectors (6 holes, in r²SCAN). At the top of a tall species the holes' distance moved one by 0.11 eV. No thicker slab of a metal was tested. No shift of a surface species from a free molecule was checked against measurements, and such a one also has the error of the face's vacuum level. The lines are for this coverage, and include the field of the species in the other cells. In three PBEsol tests outside metals, a quarter of the coverage moved a line by 0.14 to 0.37 eV, or 14 to 27% of the species' change to the vacuum level. A line also depends on its structure: bonds 0.02 Å shorter moved one molecule's Hf 4f by 0.22 eV.", "substrate": {"about": "Its own lines are of a hole in a supercell of 96 atoms of the bulk crystal, at the slab's calculated lattice. The scales' crystals have lattices of their own, so even a pure metal's line can differ a little from the one that sets its scale.", "binding_energy_eV": {"Ni 2p3/2": {"r²SCAN": 853.74, "RPBE": 853.68, "PBEsol": 853.66}, "Si 2p3/2": {"r²SCAN": 99.57, "RPBE": 99.68, "PBEsol": 99.77}}, "clean_face's_work_function_eV": {"r²SCAN": 4.72, "RPBE": 4.54, "PBEsol": 4.73}, "work_function_with_the_species_in_r²SCAN_eV": 4.32}, "lines": [{"line": "O 1s", "atom": "O1", "which_is": "O in H2O, bonded to 2 H, and to Si of the surface", "atoms_like_it_with_itself": 1, "bond_lengths_ang": {"H": [0.97, 1.01], "surface Si": [1.9]}, "height_over_the_clean_face's_outermost_heavy_atom_ang": 1.7, "binding_energy_eV": {"r²SCAN": 534.27, "RPBE": 534.16, "PBEsol": 534.18}, "shifts": [{"from": "free H2O's O bonded to 2 H", "eV": {"r²SCAN": -0.91, "RPBE": -1.21, "PBEsol": -0.99}, "initial-state_part_in_r²SCAN_eV": 3.42, "final-state_part_in_r²SCAN_eV": -4.33}], "in_r²SCAN": {"bader_charge_without_and_with_the_hole_e": [-1.41, -1.01], "species'_gain_of_bader_electrons_with_the_hole": 0.59, "correction_for_the_hole's_images_already_included_eV": 0.0}}, {"line": "Si 2p3/2", "atom": "Si2", "which_is": "surface Si bonded to 4 Ni and Si, and to O of the species", "atoms_like_it_with_itself": 1, "bond_lengths_ang": {"Ni": [2.23, 2.33, 2.35, 2.41], "Si": [2.44], "species O": [1.9]}, "height_over_the_clean_face's_outermost_heavy_atom_ang": 0.0, "binding_energy_eV": {"r²SCAN": 100.06, "RPBE": 100.11, "PBEsol": 100.21}, "shifts": [{"from": "the substrate's own line", "eV": {"r²SCAN": 0.5, "RPBE": 0.43, "PBEsol": 0.44}, "initial-state_part_in_r²SCAN_eV": 0.4, "final-state_part_in_r²SCAN_eV": 0.1}], "in_r²SCAN": {"bader_charge_without_and_with_the_hole_e": [0.71, -0.01], "correction_for_the_hole's_images_already_included_eV": 0.0}}], "agreement_of_the_functionals": {"shifts_whose_sign_they_agree_on": 2, "shifts_whose_sign_they_disagree_on": 0, "their_mean_span": "0.18 eV, or 26% of the shifts' mean size"}, "clean_face's_top_atoms'_binding_energies_in_r²SCAN_eV": ["Si bonded to 4 Ni and Si, 0.0 Å deep: 98.99", "Si bonded to 5 Ni, 0.0 Å deep: 99.49", "Si bonded to 6 Ni and Si, 1.7 Å deep: 99.35"], "structure": {"about": "In Å, with z along the outward normal. The atoms with lines are numbered, and the rest of the species and the slab's nearest atoms follow.", "cell_ang": [[10.179, 0.0, 0.0], [0.0, 11.095, 0.0], [0.0, 0.0, 19.0]], "atoms": ["O1 0.00 0.00 0.00", "Si2 -0.55 0.73 -1.66", "H 0.60 -0.79 -0.18", "H 0.52 0.66 0.48", "Ni -2.25 2.17 -1.68", "Si 2.02 -1.99 -1.55", "Ni -2.13 -0.35 -3.00", "Ni 0.32 2.91 -1.78", "Ni 0.41 -0.94 -3.11", "Si 1.35 1.27 -3.09", "Ni 0.30 -3.41 -1.65", "Si -1.26 3.17 -3.36", "Si -0.52 0.20 -4.87", "Ni 2.84 2.16 -1.66", "Si -3.75 1.29 -3.11"]}, "run_times": ["the ground state of a slab in VASP, in PBEsol and then RPBE and then r²SCAN (83 atoms): 1,350 s on 16 vCPUs (AMD EPYC).", "a core hole of a slab in VASP, in PBEsol and then RPBE and then r²SCAN, 2 runs (83 atoms): 1,233 to 1,311 s each on 16 vCPUs (AMD EPYC)."]}